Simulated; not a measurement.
{"formula": "La3PtGa5O14", "space_group": "P321", "property": "electric field gradients and quadrupole couplings", "method": {"name": "r²SCAN", "program": "dft", "known_error": "In our tests on 74 crystals, 83 quadrupole couplings of various elements lay typically 10% from the measured ones, and within 25% four times in five, though small ones can be far off."}, "notes": ["The gradients are for atoms at rest. Vzz is the tensor's principal value of largest size. A coupling is the size of eQVzz/h, for the isotope's tabulated quadrupole moment Q (Stone, IAEA, INDC(NDS)-0833, 2021). A site's number counts its element's sites in the structure's order.", "Spin–orbit coupling is left out, which can move the gradients at and beside Pt. In our tests it moved some heavy elements' by next to nothing, and Bi's in Bi₂Se₃ by over half.", "The remaining notes are on the crystal's structure and ground state.", "In our tests on compounds of Rh, Ir, Pd, Pt or Au with oxygen or a halogen, the gap in r²SCAN was typically 30 to 50% narrower than HSE06's, which may itself be too wide.", "With spin–orbit coupling a gap in r²SCAN is usually too narrow, so it needn't be nearer the real one than the gap without."], "caution": "Some of these results are doubtful; see the notes after them.", "values": {"sites": {"La": {"Vzz_1e21_V_per_m2": -9.97, "asymmetry": 0.8, "isotope": "139La", "quadrupole_coupling_size_MHz": 49.7, "highest_NQR_line_MHz": 9.91}, "Pt": {"Vzz_1e21_V_per_m2": null}, "Ga1": {"Vzz_1e21_V_per_m2": -5.49, "asymmetry": 0.0, "Vzz_axis": "along c (towards a neighbouring O)", "isotope": "69Ga", "quadrupole_coupling_size_MHz": 22.7, "highest_NQR_line_MHz": 11.3}, "Ga2": {"Vzz_1e21_V_per_m2": -6.77, "asymmetry": 0.16, "Vzz_axis": "at 28° to its shortest bond (to O)", "isotope": "69Ga", "quadrupole_coupling_size_MHz": 28.0, "highest_NQR_line_MHz": 14.0}, "O1": {"Vzz_1e21_V_per_m2": 6.13, "asymmetry": 0.0, "isotope": "17O", "quadrupole_coupling_size_MHz": 3.8, "highest_NQR_line_MHz": 1.14}, "O2": {"Vzz_1e21_V_per_m2": 10.5, "asymmetry": 0.84, "isotope": "17O", "quadrupole_coupling_size_MHz": 6.5, "highest_NQR_line_MHz": 1.77}, "O3": {"Vzz_1e21_V_per_m2": -4.31, "asymmetry": 0.9, "isotope": "17O", "quadrupole_coupling_size_MHz": 2.67, "highest_NQR_line_MHz": 0.718}}}, "structure": {"cell": {"a": 8.234, "c": 5.187}, "sites": [["La", "3e", 0.422, 0, 0], ["Pt", "1a", 0, 0, 0], ["Ga", "2d", "1/3", "2/3", 0.4696], ["Ga", "3f", 0.7567, 0, 0.5], ["O", "2d", "1/3", "2/3", 0.8179], ["O", "6g", 0.0833, 0.2217, 0.7605], ["O", "6g", 0.1472, 0.6893, 0.3044]], "relaxed_in": "r²SCAN", "starting_structure": "a guess, made by putting other elements into another crystal's structure, and relaxing or resizing it with learned potentials"}, "ground_state": {"method": "r²SCAN", "program": "dft", "energy_above_hull_meV_per_atom": 0, "magnetic_order": "none"}, "notes_on_the_results": {"notes": ["In 10²¹ V/m², Vzz comes out as +4.9 (asymmetry 0.00) at Pt. That isn't given as a value, since it's what is left of large parts that cancel, on which our codes have disagreed.", "By Löwdin's projections, Ga1's p orbital along the axis of Vzz holds 0.47 electrons, and the two across it 0.44 each on average; Ga2's p orbital along the axis of Vzz holds 0.45 electrons, and the two across it 0.43 each on average. These counts move charge from anions to cations, so they compare only between sites with like neighbours, and to about 0.03 electron. In our tests an imbalance of under 0.2 electron followed the gradient poorly.", "Where the asymmetry is near 1, Vzz's sign and axis say little."]}, "run_times": {"this_property": ["r²SCAN single point with electric field gradients (23 atoms, 175 k-points): 39 s on 4 vCPUs (AMD EPYC).", "r²SCAN single point (23 atoms, 175 k-points): 54 s on 4 vCPUs (AMD EPYC).", "Together these used 6.2 vCPU-minutes."]}}